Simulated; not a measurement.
{"formula": "Yb3SnO", "space_group": "Pm-3m", "property": "surface energy and work function", "of": {"face": "(1 1 0)", "termination": "half a plane of Yb, with YbSnO at 1.68 Å beneath it as cut"}, "method": {"name": "r²SCAN on a slab", "program": "dft", "known_error": "In our r²SCAN tests, work functions were 0.2 eV too low on average and up to 0.7 (37 faces of 16 crystals), and five elements' mean surface energies within 21% of measurement; compounds' are untested."}, "notes": ["The surface stress is rough: in our test on one face of a metal, it went from 0.8 to 1.9 N/m with the mesh and the thickness.", "The cut leaves half of one plane on each side, and a face that ends in a whole plane can have very different values.", "The cut breaks 18.7 Yb–Sn (3.36 Å), 18.7 Yb–Yb (3.36 Å) and 6.2 Yb–O (2.38 Å) bonds per nm², for the two new faces together.", "The slab is bare and stoichiometric. A learned potential (PET-OMat) chose its cut and starting positions, from which r²SCAN relaxed it. A reconstruction may have been missed, and no other thickness was tried.", "The values leave out spin–orbit coupling.", "The remaining notes are on the crystal's structure and ground state.", "r²SCAN binds trivalent Yb too weakly, by about 0.6 eV for each Yb atom beyond its usual error, and divalent YbCl₂ by 0.4, in our tests against measurement."], "caution": "Some of these results are doubtful; see the notes after them.", "structure": {"cell": {"a": 4.758}, "sites": [["Yb", "3c", 0, 0.5, 0.5], ["Sn", "1a", 0, 0, 0], ["O", "1b", 0.5, 0.5, 0.5]], "relaxed_in": "r²SCAN", "starting_structure": "a measured one from the Crystallography Open Database", "slab": {"atoms": 50, "thickness_A": 16.8, "surface_cell": {"a": 6.73, "b": 9.52, "gamma": 90.0}}}, "values": {"surface_energy_J_per_m2": 1.16, "work_function_eV": 3.2, "tensile_surface_stress_averaged_over_directions_N_per_m": 0.3, "outer_atoms_move_out_from_slab_middle_A": {"Yb": -0.06}}, "ground_state": {"method": "r²SCAN", "program": "dft", "energy_above_hull_meV_per_atom": 0, "magnetic_order": "none"}, "notes_on_the_results": {"notes": ["Those differ slightly, which adds to the error of any difference between the runs, and can by itself fail a check.", "Another cut of this face gives 1.24 J/m².", "The remaining notes are on the crystal's structure and ground state.", "r²SCAN puts ytterbium's filled 4f states too high, which often closes a gap. In that functional the crystal's electrons nearly fill whole bands, so the real one may well be a semiconductor.", "Spin–orbit coupling takes the ground state's density of states at the Fermi level from 0.39 to 8.24 per eV per atom. So large a change may come from a sharp peak, and is then unreliable."]}, "run_times": {"this_property": ["The learned potential PET-OMat, first guess at the structure, which DFT may not use (5 atoms): 8 s on 4 vCPUs (AMD EPYC).", "The learned potential PET-OMat, screening and relaxations of candidate slabs, 3 runs (at most 112 atoms): from 30 s (1 face) to 2.1 min (7 faces) on 16 vCPUs (AMD EPYC), summing to 3.7 min.", "r²SCAN relaxation in a fixed cell (30 atoms, 36 k-points, cell with vacuum, 7 steps): 58 s on one H100 GPU.", "r²SCAN relaxation in a fixed cell (30 atoms, 36 k-points, cell with vacuum, 5 steps): 27 min on 4 vCPUs (Intel Xeon Platinum 8488C).", "r²SCAN single point (30 atoms, 81 k-points, cell with vacuum): 19 s on one H100 GPU.", "r²SCAN single point, 3 runs: from 77 s (10 atoms, 1,134 k-points) to 17 min (30 atoms, 81 k-points, cell with vacuum) on 4 vCPUs, summing to 20 min.", "r²SCAN relaxation in a fixed cell, 3 runs (24 k-points, cell with vacuum): from 84 s (50 atoms, 5 steps) to 2.7 min (50 atoms, 6 steps) on 16 vCPUs, summing to 6.7 min.", "r²SCAN single point (60 atoms, 45 k-points, cell with vacuum): 7 s on one H100 GPU.", "r²SCAN single point (10 atoms, 1,080 k-points): 2.1 min on 4 vCPUs (AMD EPYC 9R45).", "r²SCAN single point, 3 runs: from 27 s (10 atoms, 1,080 k-points) to 2.5 min (50 atoms, 54 k-points, cell with vacuum) on 16 vCPUs (AMD EPYC), summing to 4.0 min.", "Together these used 7.1 vCPU-hours and 83 s of an H100.", "These runs were for 5 cuts of its faces together."]}}